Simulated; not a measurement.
{"formula": "Pd2IrS2", "space_group": "Ibam", "property": "band gap", "method": {"name": "HSE06, without phonons or spin–orbit coupling, but for the values that name the coupling", "program": "dft", "known_error": "In our tests HSE06 closed several narrow gaps, of up to 0.3 eV, and an optical one of 0.75 eV. A zero can also be false where the real crystal has a lower symmetry."}, "notes": ["The calculation keeps the crystal's symmetry, so it could miss a gap that needs orbitals or charges to order, or atoms to pair."], "values": {"band_gap_eV": 0.0, "band_gap_with_spin_orbit_eV": 0.0}, "structure": {"cell": {"a": 5.858, "b": 10.057, "c": 5.328}, "sites": [["Ir", "4a", 0, 0, 0.25], ["Pd", "8j", 0.1073, 0.3798, 0], ["S", "8j", 0.2145, 0.1451, 0]], "relaxed_in": "r²SCAN", "starting_structure": "a guess, made by putting other elements into a known structure and scaling its cell"}, "ground_state": {"method": "r²SCAN", "program": "dft", "energy_above_hull_meV_per_atom": 173, "band_gap_eV": 0.0, "band_gap_with_spin_orbit_eV": 0.0, "magnetic_order": "none"}, "notes_on_the_results": {"notes": ["When HSE06 is made self-consistent with spin–orbit coupling, there is still no gap."]}, "run_times": {"this_property": ["HSE06 single point with band energies (10 atoms, 5×5×5 k-mesh, bands at 11 k-points): 32 s on 16 vCPUs (AMD EPYC).", "HSE06 single point (10 atoms, 5×5×5 k-mesh): 17 s on 16 vCPUs (AMD EPYC).", "r²SCAN+SOC single point with band energies (10 atoms, 200 k-points, with a search for the band edges over many further k-points): 18 s on 16 vCPUs (AMD EPYC).", "HSE06+SOC single point with band energies (10 atoms, 5×5×5 k-mesh, bands at 4 k-points): 2.6 min on 32 vCPUs (AMD EPYC).", "Together these used 1.7 vCPU-hours."]}}